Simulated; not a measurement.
{"step": "Ru(C2H5)* + O* → Ru(CH3CH)* + OH*", "face": "Ru(0001)", "about": "Part of a network of reactions for the thermal atomic layer deposition of Ru on itself. The slab was cut from the crystal at rev-vdW-DF2's lattice (a = 2.711, c = 4.276 Å), and is 6.4 Å thick, with its lowest 50% of atoms held. In rev-vdW-DF2's tests of this slab with Cl, CO and an adatom, a finer k-mesh than the energies' moved an energy of adsorption by up to 0.01 eV (0.5%), a wider cell (where the site was the same) by 0.01 eV (0.6%), and more held layers by 0.07 eV (3.3%), where the percentages are of those energies' mean size.", "method": "Plane-wave PAW DFT in our DFT code. rev-vdW-DF2 made the structures and vibrations, from starts that learned potentials proposed, and r²SCAN+rVV10, optB88-vdW and RPBE are single points on those structures. optB88-vdW is close kin to rev-vdW-DF2, so their agreement shows little, and RPBE has no dispersion, so it binds large fragments too weakly. A star marks what is adsorbed. Each fragment is alone in its cell on a clean face, where a film that grows is crowded and rough. Energies are electronic, with no zero-point energy unless they say so. The slab is Ru64, with its lowest 32 atoms held, in a cell of 1.02 nm² by 25 Å, with a dipole correction. Its k-mesh is 2×2 shifted for structures and 3×3 shifted for energies, which are extrapolated from a Gaussian smearing of 0.2 eV. Each energy had a search for lower electronic states. rev-vdW-DF2's also tested for a magnet, and the other methods have spin only where it found one. Wavenumbers are with the slab held still, so by the reduced mass the stretch of a bond to one of its atoms is too low, by up to about half where that atom is much the lighter. Reactants and products are each at their lowest found, and apart, from runs that aren't among those timed here. Atoms count as bonded within 1.22 times the sum of their covalent radii plus 0.1 Å, and hollows of different stacking aren't told apart.", "search": "The learned potential PET-MAD began 18 scans and 40 guesses with the bonds half made, and refined the lowest, which it also tried at 24 other places. DFT tried 2 of the lowest paths, and a lower one may exist. Moves between sites and conformers are taken to be faster than the step. One calculator jumped between all these structures, which is the likely cause of any warning on its trajectory's energy.", "known_errors": ["Against 15 barriers of small molecules on Ru, Rh, Ir and NiAl, derived from measurements (three are those of functionals that match molecular beams, one of them RPBE), the mean absolute error was 0.41 eV (46% of the mean size) in rev-vdW-DF2, 0.50 (55%) in r²SCAN+rVV10, 0.35 (39%) in optB88-vdW and 0.16 (18%) in RPBE. On average rev-vdW-DF2 put the 7 from the gas 0.56 eV (77%) too low, the 5 splittings on the surface 0.29 eV (31%) too low and the 3 recombinations 0.28 eV (22%) too high. In rev-vdW-DF2, 29 differences between them of over 0.2 eV (0.87 on average) were 58% off, and 86% had the right sign. So rev-vdW-DF2 missed our pass mark (0.2 eV and 25%, with differences under 50% off and 85% right in sign). RPBE met it. Trends between faces are barely tested. No measured case had a halogen, a precursor or a large ligand, or was on Mo or a silicide.", "In all 26 whole reactions that were checked against tabulated enthalpies (of metal halides, carbonyls and RuO₄), all four methods put the way from the gaseous precursor to the film too far uphill, by a mean 1.6 to 1.9 eV a molecule (47% to 57% of the mean size). Their spread doesn't show this error, and how it's shared among the steps is unknown.", "A random 162 steps were searched again on PET-MAD alone, about three times as hard and from another seed. In rev-vdW-DF2 its top was over 0.1 eV lower (about 14% of a typical barrier) in 24, and that much higher in 11. Only 10 of the lower ones were converged saddles that lead to the products, and those were at most 0.5 eV lower.", "As a test of the program alone, VASP made r²SCAN+rVV10 single points on the same structures for 1099 steps of smaller fragments without spin. Its barriers differed from our DFT code's by a mean 0.004 eV (0.6% of their mean size), and by at most 0.03."], "outcome": "The top is a saddle that was converged on DFT's forces, with a negative curvature along its mode. DFT relaxations from its two sides gave the structures before and after it. Those could stop at 0.05 eV/Å, so either may be a shelf and no true minimum.", "top_above_the_reactants_eV": {"rev-vdW-DF2": 1.36, "r²SCAN+rVV10": 1.45, "optB88-vdW": 1.42, "RPBE": 1.66, "range": "0.30 eV, 20% of their mean size (0.09 eV without RPBE)"}, "reaction_energy_eV": {"rev-vdW-DF2": 0.55, "r²SCAN+rVV10": 0.55, "optB88-vdW": 0.57, "RPBE": 0.82, "range": "0.27 eV, 43% of their mean size (0.02 eV without RPBE)", "signs": "agree"}, "rates": {"about": "By transition-state theory, at kT/h over the highest in free energy of the top and the two sides, with no tunnelling, diffusion or count of equivalent paths. Where two fragments meet, a constant is per site, and is to be multiplied by both coverages. The adsorbate's atoms vibrate harmonically on a rigid slab, with imaginary modes and those under 50 cm⁻¹ raised to that, which understates the entropy of what is loosely bound.", "°C": [200, 300, 400], "forward": {"rev-vdW-DF2_zero_point_change_to_the_top_eV": -0.16, "rev-vdW-DF2_prefactor_over_the_top_at_300_°C_per_s": "2.0e+12", "log10_rate_constant_per_s": {"rev-vdW-DF2": [-0.6, 1.7, 3.3], "r²SCAN+rVV10": [-1.5, 1.0, 2.7], "optB88-vdW": [-1.2, 1.2, 2.9], "RPBE": [-3.8, -0.9, 1.1], "range": [3.2, 2.6, 2.2], "range_without_RPBE": [0.9, 0.7, 0.6]}}, "backward": {"rev-vdW-DF2_zero_point_change_to_the_top_eV": -0.13, "rev-vdW-DF2_prefactor_over_the_top_at_300_°C_per_s": "3.0e+12", "log10_rate_constant_per_s": {"rev-vdW-DF2": [5.2, 6.5, 7.4], "r²SCAN+rVV10": [4.4, 5.8, 6.8], "optB88-vdW": [4.8, 6.2, 7.1], "RPBE": [4.9, 6.2, 7.2], "range": [0.8, 0.7, 0.6], "range_without_RPBE": [0.8, 0.7, 0.6]}}}, "in_rev-vdW-DF2": {"apart": {"Ru(C2H5)*": "Ru to 3 Ru", "O*": "O to 3 Ru", "Ru(CH3CH)*": "Ru to 3 Ru; C to 1 Ru", "OH*": "O to 3 Ru"}, "along_the_path": {"before": {"eV_against_the_top_on_the_structures_mesh": -1.24, "parting_C2–H3_Å": 1.09, "forming_H3–O9_Å": 3.49, "bonded": "Ru to 3 Ru; O to 3 Ru"}, "top": {"eV_against_the_top_on_the_structures_mesh": 0.0, "parting_C2–H3_Å": 1.4, "forming_H3–O9_Å": 1.26, "bonded": "Ru to 3 Ru; C to 1 Ru; O to 2 Ru"}, "after": {"eV_against_the_top_on_the_structures_mesh": -0.63, "parting_C2–H3_Å": 3.18, "forming_H3–O9_Å": 0.97, "bonded": "Ru to 3 Ru; C to 1 Ru; O to 3 Ru"}}, "at_the_top": {"bonds_to_the_slab_Å": {"Ru1–Ru(s)": [2.36, 2.38, 2.52], "C2–Ru(s)": [2.21], "O9–Ru(s)": [2.07, 2.07]}, "own_bonds_Å": {"Ru1–C2": 2.06, "C2–H3": 1.4, "C2–H4": 1.11, "C2–C5": 1.52, "C5–H6": 1.12, "C5–H7": 1.1, "C5–H8": 1.1, "H3–O9": 1.26}, "bader_charge_e": -0.78, "bader_charges_e": {"Ru1": 0.17, "C2": -0.46, "H3": 0.4, "H4": 0.03, "C5": -0.0, "H6": -0.02, "H7": 0.02, "H8": 0.03, "O9": -0.94}, "work_function_eV": {"clean": 5.3, "with_it": 4.59}, "d_band_centre_of_the_bonded_atoms_when_clean_eV": -1.46, "largest_move_of_a_slab_atom_Å": 0.17, "wavenumbers_cm-1": "1451i 80 108 127 136 197 204 224 284 299 428 488 552 681 906 927 979 1120 1164 1185 1349 1379 1410 2743 2879 2904 2977", "structure_Å": "Ru1 0.00 0.00 1.80; C2 0.03 1.99 2.31; H3 0.02 3.33 1.90; H4 -0.93 2.09 2.86; C5 1.25 1.91 3.22; H6 1.53 0.86 3.49; H7 2.15 2.33 2.74; H8 1.08 2.43 4.18; O9 0.03 4.53 1.52; Ru(s) -1.47 -0.64 0.07; Ru(s) 1.49 -0.63 0.06; Ru(s) 0.02 1.86 0.11; Ru(s) 1.38 4.13 0.01; Ru(s) -1.34 4.13 0.02"}}, "run_times": ["a search for a fragment's poses with the learned potential PET-MAD (72 atoms): 236 s on 16 vCPUs (AMD EPYC).", "a search for a step's saddles with the learned potential PET-MAD (73 atoms): 447 s on 16 vCPUs (AMD EPYC).", "rev-vdW-DF2 search for a saddle and its ends in our DFT code, with the learned potential PET-MAD choosing the steps (73 atoms): 712 s on 16 vCPUs (AMD EPYC).", "rev-vdW-DF2 relaxation of a slab in our DFT code (64 atoms): 29 s on 16 vCPUs (AMD EPYC).", "rev-vdW-DF2 single point on a slab in our DFT code, with a search for lower electronic states, 3 runs (64 to 73 atoms): 18 to 319 s each on 16 vCPUs (AMD EPYC).", "r²SCAN+rVV10 single point on a slab in our DFT code, with a search for lower electronic states, 2 runs (64 to 73 atoms): 115 to 180 s each on 16 vCPUs (AMD EPYC).", "optB88-vdW single point on a slab in our DFT code, with a search for lower electronic states, 2 runs (64 to 73 atoms): 35 to 53 s each on 16 vCPUs (AMD EPYC).", "RPBE single point on a slab in our DFT code, with a search for lower electronic states, 2 runs (64 to 73 atoms): 31 to 34 s each on 16 vCPUs (AMD EPYC).", "rev-vdW-DF2 force constants of an adsorbate by finite differences in our DFT code, 2 runs (73 atoms): 302 to 333 s each on 16 vCPUs (AMD EPYC)."]}